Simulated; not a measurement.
{"material": "amorphous Si₆₃Ge₂₇Na₁₀ oxide", "nominal_atomic_percent": {"Ge": 9.47, "Na": 3.51, "O": 64.91, "Si": 22.11}, "how_its_cells_were_made": "The learned potential PET-MAD-S 1.6 cooled 6 melts of about 100 atoms (starting temperature 3800 to 4300 K) at 83 to 94 K/ps, with its pressure corrected to DFT's, to 45% of their starting temperature, and then to 300 K in a few ps. VASP, in r²SCAN+rVV10 without spin, then relaxed each glass's atoms and volume at 0 K. Springs kept the hot anions from pairing. So fast a quench leaves more disorder than a real glass has, and the composition may really crystallise or unmix.", "cells": 6, "density": {"method": "The volume that VASP's r²SCAN+rVV10 gave after the learned potential's quench.", "known_error": "It was 4% from the measured density (root mean square) in 45 oxide glasses and dense films.", "g_per_cm3": 2.75}, "thermal_conductivity": {"method": "Calculated by the harmonic theory of Allen and Feldman, in r²SCAN+rVV10 without spin, by our plane-wave PAW DFT code. That relaxed each cell's atoms again at its volume, to 0.003 eV/Å, and found its force constants by perturbation theory, at 500 eV and Γ. They were interpolated to 4×4×4 wavevectors, with the long-ranged forces of the Born charges. A mode's diffusivity sums its couplings to the others by the heat flux, and we gave that sum's delta function a Gaussian's standard deviation of 1.3 to 1.4 meV, which is four spacings of the lower half of the modes. The modes have Bose–Einstein statistics, and the structure is frozen at every temperature. Anharmonicity, the long free paths of sound waves, any electrons' heat and a film's interfaces are left out.", "known_error": "It usually reads low, and it failed its check on films. For about 55 bulk oxide glasses at room temperature, it gave a median 0.8 of the measured value, and 0.65 to 1.1 for eight in ten. About a quarter of those were measured as diffusivities, which we multiplied by our own heat capacities. For 19 oxide and nitride films the median was 0.8 too, but that range was 0.5 to 1.6, and it predicted the changes between one laboratory's films no better than assuming none. In–Zn and In–Ga–Zn oxides read 0.45 to 0.75, and no oxide of Hf or Zr could be checked. Other temperatures are nearly unchecked, and the cold values can be much lower still, as Si₃N₄'s was at 100 K.", "numerical_tests": "In tests on three to fourteen oxide cells each, other k-points, a higher cutoff or HSE06 moved the value at 300 K by under 2%. Twice the atoms moved Al₂O₃'s by 2%, and SiO₂'s by −1 ± 8%. VASP's force constants, with our own sum, agreed within 3% in two cells.", "at_300_k_w_per_m_k": 0.724, "its_standard_error_over_the_cells": 0.02, "by_cell_at_300_k_w_per_m_k": {"1": 0.641, "2": 0.77, "3": 0.805, "4": 0.722, "5": 0.694, "6": 0.71}, "thermal_diffusivity_at_300_k_mm2_per_s": 0.403, "by_temperature_w_per_m_k": {"100 K": 0.407, "150 K": 0.538, "200 K": 0.622, "250 K": 0.68, "300 K": 0.724, "400 K": 0.784, "500 K": 0.822, "600 K": 0.847}}, "minimum_thermal_conductivity": {"method": "Cahill and Pohl's formula, for comparison, with the speeds of sound from Voigt's averages of VASP's r²SCAN+rVV10 elastic constants. For those a learned potential proposed how the ions follow a strain.", "known_error": "For about 75 oxides and nitrides, the value at 300 K was a median 1.0 times the measured one, and 0.7 to 1.6 for eight in ten. Such cells' Young's moduli average about a fifth under the measured ones, so the speeds are probably a tenth low.", "longitudinal_and_transverse_speeds_km_per_s": [5.1, 3.08], "at_300_k_w_per_m_k": 0.94, "at_high_temperature_w_per_m_k": 1.0}, "thermodynamics": {"method": "Our harmonic sums over the same r²SCAN+rVV10 modes of our DFT code, at constant volume.", "known_error": "They weren't checked against measurements. They leave out anharmonicity, expansion, the glass transition and the configurational entropy.", "heat_capacity_j_per_g_k": {"100 K": 0.257, "150 K": 0.388, "200 K": 0.494, "250 K": 0.581, "300 K": 0.653, "400 K": 0.761, "500 K": 0.833, "600 K": 0.881}, "vibrational_entropy_at_300_k_j_per_k_and_mole_of_atoms": 16.1, "zero_point_energy_mev_per_atom": 94.4}, "vibrations": {"method": "Our sums over the same harmonic r²SCAN+rVV10 modes and Allen–Feldman diffusivities of our DFT code, with the cells pooled. A participation ratio is 1 where all atoms share a mode's energy equally.", "known_error": "They weren't checked against measurements. In four cells of various glasses, VASP's wavenumbers agreed within about 5 cm⁻¹ (root mean square). So small a cell describes the lowest band poorly, and overstates a localised mode's participation ratio.", "columns": ["per cent of the modes", "their mean diffusivity in mm²/s", "per cent of the conductivity at 300 K", "their mean participation ratio at Γ", "per cent of the infrared intensity at Γ, by the Born charges of every cell"], "by_wavenumber_per_cm": {"0 to 100": [7.7, 0.746, 22.2, 0.35, 0.2], "100 to 200": [13.9, 0.617, 32.0, 0.4, 1.0], "200 to 300": [13.9, 0.436, 21.1, 0.43, 2.9], "300 to 400": [12.4, 0.286, 11.1, 0.42, 6.0], "400 to 500": [10.1, 0.215, 5.9, 0.37, 7.5], "500 to 600": [6.1, 0.165, 2.3, 0.26, 4.1], "600 to 700": [6.6, 0.147, 1.8, 0.24, 4.8], "700 to 800": [5.8, 0.125, 1.0, 0.2, 4.3], "800 to 900": [4.4, 0.081, 0.4, 0.11, 8.7], "900 to 1000": [5.5, 0.117, 0.5, 0.11, 22.4], "1000 to 1100": [7.3, 0.195, 0.9, 0.18, 24.3], "1100 to 1200": [5.5, 0.247, 0.7, 0.14, 12.3], "1200 to 1300": [0.8, 0.114, 0.0, 0.06, 1.5]}}, "dielectric_response": {"method": "Perturbation theory in r²SCAN+rVV10 by our DFT code, on a shifted 2×2×2 mesh, with the ions' part from the harmonic modes at Γ. One soft mode can dominate that part in a cell, so these are medians over every cell.", "known_error": "These weren't themselves checked against measurements. In 356 oxide cells both constants were a median 2% above those of a method in VASP, whose static constant erred by about 25% against measured oxides. That one was 1.6 to 1.8 times too high for five of nine films with much La or Zr, and only 0.4 to 0.6 of the four highest measured constants, those of Nb₂O₅, SrTa₂O₆, LaLuO₃ and a bismuth borate.", "electronic_dielectric_constant": 2.3, "static_dielectric_constant": 4.92, "mean_born_charges_e": {"Ge": 3.23, "Na": 1.09, "O": -1.62, "Si": 3.21}}, "run_times": ["r²SCAN+rVV10 relaxation, perturbation theory with a field and Allen–Feldman sums in our DFT code, 6 runs (99 to 102 atoms): 378 to 594 s each on 16 vCPUs (AMD EPYC, Intel Xeon)."]}